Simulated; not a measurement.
{"formula": "SrCrO4", "space_group": "P2_1/c", "property": "the gap in a hybrid that is tuned to an exact condition in this crystal", "method": {"name": "an optimally tuned hybrid, starting from the crystal as relaxed in r²SCAN", "program": "Our DFT code; Quantum ESPRESSO 7.5 and the patched development version 8.0dev_s227 for the tuning; Wannier90 4.0.3", "run_in": "an optimally tuned hybrid with spin–orbit coupling", "in_general": "It is a PBE-based variant of Wing et al.'s hybrid (arXiv:2012.03278). Exact exchange has a share 1/ε∞ at long range. At short range it is tuned until removing an electron from a valence Wannier function costs its level's depth. Elements beyond Ni bring spin–orbit coupling. On 16 simple solids' measured cells, ours missed measured gaps by 0.13 eV on average, 0.4 at worst, allowing for omitted zero-point motion. Quantum ESPRESSO gives the energies, Wannier90 the function, pydefect the images' term and our DFT code the bands. Our own scripts find the share and the function's level and spread, and take spin–orbit coupling and off-mesh edges from a simpler hybrid.", "caveats": ["With r²SCAN's permittivity in place of a hybrid's, this version's gaps lay 0.1 eV under the published method's on average in 16 solids, and 0.3 eV under at most."]}, "notes": ["The crystal as relaxed in r²SCAN was calculated, with no atom moved, in a hybrid based on PBE whose share of exact exchange changes smoothly with the distance between electrons, from one value to another, and is half-way at 1.3 Å. That distance, set by a range parameter of 0.2 per bohr, is held fixed. Quantum ESPRESSO and Wannier90 tuned the share, and our DFT code gave the bands.", "The share at short range was tuned on a Wannier function of the topmost isolated valence bands (12 per formula unit), the one whose mean level was highest in a first trial. Its centre is at O, and its spread is 1.07 Å²."], "structure": {"cell": {"a": 6.734, "b": 7.392, "c": 8.595, "beta": 126.57}, "sites": [["Sr", "4e", 0.1709, 0.1578, 0.2731], ["Cr", "4e", 0.3119, 0.6652, 0.1971], ["O", "4e", 0.1199, 0.6618, 0.6197], ["O", "4e", 0.2003, 0.5046, 0.2568], ["O", "4e", 0.33, 0.6019, 0.0238], ["O", "4e", 0.4071, 0.2202, 0.1217]], "relaxed_in": "r²SCAN", "starting_structure": "a measured one from the Crystallography Open Database"}, "values": {"band_gap_by_the_optimally_tuned_hybrid_in_eV": 5.09, "excess_of_the_least_direct_gap_over_the_band_gap_by_the_optimally_tuned_hybrid_in_eV": 0.03, "tuned_share_of_exact_exchange_at_short_range_in_%": 20.7, "spread_of_the_Wannier_function_that_it's_tuned_on_in_Å²": 1.07}, "notes_on_the_results": {"notes": ["At long range the share is 29.5%, the inverse of the electronic permittivity, which by perturbation theory in r²SCAN is 3.38, the mean of the principal values 3.28, 3.32 and 3.56.", "In exact theory, taking an electron out of the highest filled level costs just that level's depth. A solid's bands are too spread out to show whether a hybrid obeys this, so it is asked of the function. In a cell of 48 atoms, with 0.69 eV added for the hole's periodic images, taking the electron out cost 0.03 eV more than the depth at a share of 20%, and 0.48 eV less than the depth at a share of 32%. A straight line through those gives the tuned share, 20.7%. An error of a tenth in the images' term would move that by 1.6 points.", "Band gap in the tuned hybrid, with spin–orbit coupling: 5.09 eV, indirect, from the zone-boundary point k = (0.5, 0, 0) to a point near k = (0.25, 0.19, 0.17). At their nearest, the two edges' k-points lie 0.28 Å⁻¹ apart. The least direct gap is 5.12 eV, at a point near k = (0.5, 0.09, 0). Without the coupling the band gap is the same. The change that the coupling makes was found on a coarser k-mesh. Here k is in the reciprocal axes of the conventional cell."]}, "run_times": {"this_calculation": ["Our DFT code, r²SCAN DFPT permittivity and Born charges with their ground state (24 atoms, 36 k-points, further k-points of its own for the field's response): 33 s on 16 vCPUs (Intel Xeon).", "pydefect, image-charge correction: 2 s on 4 vCPUs (AMD EPYC).", "Our DFT code, PBE-based global hybrid single point with band energies, 2 runs (24 atoms, bands at 10 k-points): 75 s (12 k-points) and 1.8 min (20 k-points) on 16 vCPUs (AMD EPYC).", "Our DFT code, range-separated hybrid single point, 2 runs (24 atoms): 31 s (12 k-points) and 47 s (20 k-points) on 16 vCPUs (AMD EPYC).", "Our DFT code, r²SCAN+SOC single point with band energies (24 atoms, 3×3×3 k-mesh, with a search for the band edges over many further k-points): 23 s on 16 vCPUs (AMD EPYC).", "Our DFT code, PBE-based global hybrid+SOC single point with band energies (24 atoms, 12 k-points, bands at 4 k-points): 2.9 min on 32 vCPUs (AMD EPYC)."]}}